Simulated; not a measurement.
{"formula": "Hf2ZrN4", "space_group": "Cmcm", "property": "core-level binding energy in X-ray photoemission", "of": {"line": "Hf 4f7/2"}, "method": {"name": "HSE06 without the valence electrons' spin–orbit coupling, with a core electron taken out of one atom in a supercell of 70 atoms, and the valence electrons relaxed (ΔSCF)", "program": "dft", "known_error": "In our tests without moments, this calculation in HSE06 put 15 measured lines of elements past Ti too low by 0.4 to 2.8 eV, so only differences between one element's crystals should be set against measurements."}, "notes": ["The hole leaves the supercell charged. The DFT code adds 0.20 eV for its periodic images, with the electrons' permittivity of 9.1 to 12.1 that it gives in r²SCAN.", "Counted from the valence band's top, an energy tells as much of that top as of the atom's charge, and a spectrum that is counted from the Fermi level would lie higher.", "The energies are the calculation's own, with no measured line to set their scale. In the supercell, the DFT code's search for a lower state of the electrons was off. Satellites, vibrations and surfaces are left out."], "caution": "The crystal's structure or ground state is in some doubt; see the notes after the results.", "values": {"binding_energy_from_the_valence_band_top_eV": 14.13, "counted_from": "the valence band's top"}, "structure": {"cell": {"a": 3.105, "b": 10.362, "c": 10.425}, "sites": [["Hf", "8f", 0, 0.3684, 0.0726], ["Zr", "4c", 0, 0.1151, 0.25], ["N", "4a", 0, 0, 0], ["N", "4c", 0, 0.4726, 0.25], ["N", "8f", 0, 0.27, 0.6205]], "relaxed_in": "r²SCAN", "starting_structure": "a calculated one from the Open Quantum Materials Database"}, "ground_state": {"method": "r²SCAN", "program": "dft", "energy_above_hull_meV_per_atom": 0, "magnetic_order": "none"}, "notes_on_the_results": {"notes": ["The same calculation in plain r²SCAN gives 15.14 eV. Part of that difference is the core's own, and alike in all of the element's crystals.", "The remaining notes are on the crystal's structure and ground state.", "In r²SCAN, a gap as narrow as this crystal's is often half the real one, or less."]}, "run_times": {"this_property": ["HSE06 single point (14 atoms, 40 k-points): 15 s on 16 vCPUs (AMD EPYC).", "r²SCAN DFPT permittivity and Born charges with their ground state (14 atoms, 192 k-points, further k-points of its own for the field's response): 65 s on 16 vCPUs (AMD EPYC).", "pydefect, image-charge correction: 1 s on 4 vCPUs (AMD EPYC).", "HSE06 ΔSCF core-level binding energy from a ground state and a spin-polarised core-hole run (70 atoms, 8 k-points): 29 min on 32 vCPUs (AMD EPYC).", "r²SCAN single point (14 atoms, 40 k-points): 7 s on 4 vCPUs (AMD EPYC).", "r²SCAN ΔSCF core-level binding energy from a ground state and a spin-polarised core-hole run (70 atoms, 8 k-points): 1.9 min on 16 vCPUs (AMD EPYC).", "Together these used 16 vCPU-hours."]}}